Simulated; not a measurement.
{"formula": "LaCo3O6", "space_group": "C2/m", "property": "dielectric response", "method": {"name": "r²SCAN+U (U = 2.3 eV on Co) perturbation theory, at 0 K", "program": "dft", "known_error": "In our tests against measurements, in r²SCAN without a U, electronic permittivities over 5, in transition metals' compounds, were typically 16% too high (12 crystals), and static ones under 20 in those compounds were 13% off (10, mostly measured at room temperature)."}, "notes": ["The indices and the reflectance, at normal incidence, hold well below the gap and above the vibrations, and the polarisability is by Clausius and Mossotti's relation. A single permittivity is a mean over directions, and the single index and the reflectance follow from the mean electronic permittivity. The principal indices are listed lowest first, and the birefringence is their spread.", "Tensors have x along a and y in the plane of a and b, and a Born tensor is that of the atom at its site's listed position, with a row for each direction of the field. An element's sites are numbered in the structure's order.", "The listed frequencies are harmonic, at Γ and transverse, with each degenerate set given once. Stability away from Γ wasn't calculated.", "The remaining notes are on the crystal's structure and ground state.", "In a compound of low-spin Fe, Co or Ni without moments, the gap in r²SCAN+U can be too wide as well as too narrow."], "structure": {"cell": {"a": 4.897, "b": 8.479, "c": 5.813, "beta": 106.19}, "sites": [["La", "2a", 0, 0, 0], ["Co", "2d", 0, 0.5, 0.5], ["Co", "4h", 0, 0.1679, 0.5], ["O", "4i", 0.2261, 0, 0.6787], ["O", "8j", 0.2262, 0.3332, 0.6801]], "relaxed_in": "r²SCAN+U (U = 2.3 eV on Co)", "starting_structure": "a guess, made by putting other elements into another crystal's structure, and relaxing or resizing it with learned potentials"}, "values": {"static_permittivity": 12.2, "electronic_permittivity": 5.38, "ionic_permittivity": 6.78, "refractive_index": 2.32, "principal_refractive_indices": [2.117, 2.414, 2.416], "birefringence": 0.299, "reflectance_below_the_gap": 0.158, "electronic_polarisability_Å3_per_formula_unit": 16.4, "static_permittivity_tensor": [[12.0, 0, 0.1], [0, 12.0, 0], [0.1, 0, 12.5]], "electronic_permittivity_tensor": [[5.84, 0, -0.01], [0, 5.83, 0], [-0.01, 0, 4.48]], "born_charges_e": [{"site": "La", "mean": 4.64, "tensor": [[3.35, 0, 0.01], [0, 3.35, 0], [0, 0, 7.22]]}, {"site": "Co1", "mean": 2.31, "tensor": [[3.34, 0, 0.02], [0, 2.61, 0], [-0.06, 0, 0.98]]}, {"site": "Co2", "mean": 2.32, "tensor": [[2.81, 0, -0.01], [0, 3.16, 0], [0.03, 0, 0.98]]}, {"site": "O1", "mean": -1.96, "tensor": [[-2.26, 0, 0.53], [0, -1.9, 0], [0.53, 0, -1.72]]}, {"site": "O2", "mean": -1.92, "tensor": [[-1.95, -0.13, -0.27], [-0.18, -2.12, -0.46], [-0.27, -0.46, -1.68]]}], "infrared_active_frequencies_cm-1": [100, 102, 190, 281, 395, 396, 467, 474, 493, 536, 562, 562, 576, 603, 611], "permittivity_that_each_adds": [1.16, 1.14, 2.26, 0.0, 0.01, 0.0, 0.0, 0.0, 0.01, 0.03, 0.66, 0.2, 0.72, 0.38, 0.21], "other_optical_frequencies_cm-1": [287, 393, 397, 474, 478, 481, 518, 533, 542, 553, 612, 657], "highest_polar_longitudinal_frequency_cm-1": 700}, "ground_state": {"method": "r²SCAN+U", "program": "dft", "energy_above_hull_meV_per_atom": 6, "magnetic_order": "none"}, "notes_on_the_results": {"notes": ["Of the 6.78 that the ions add to the mean permittivity, 2.26 comes from the vibration at 190 cm⁻¹ (kinetic energy 65% La, 19% Co and 16% O), 1.16 from that at 100 cm⁻¹ (66% La, 24% Co and 11% O) and 1.14 from that at 102 cm⁻¹ (66% La, 24% Co and 11% O). The polar vibrations' mean frequency, weighted by what each adds and taken over inverse squares, is 152 cm⁻¹.", "The lowest optical vibration's kinetic energy is 66% La, 24% Co and 11% O, and the highest one's 99% O.", "The structure's symmetry forbids piezoelectricity."]}, "run_times": {"this_property": ["r²SCAN+U DFPT Γ-point phonons, permittivity and Born charges with their ground state (10 atoms, 180 k-points, further k-points of its own for the field's response): 1.8 min on 16 vCPUs (Intel Xeon)."]}}